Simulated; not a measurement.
{"formula": "Ni5Rh6Ir", "space_group": "Cmmm", "property": "relaxed structure and formation energy", "method": {"name": "r²SCAN", "program": "dft", "known_error": "On magnetic metals in our tests, it missed measured formation enthalpies by 0.08 eV per atom and volumes by 2% on average. Its competing phases and elements may have used any of our builds. Put on one zero, their energies agreed within 0.13 meV per atom in nine of ten, but about one magnetic run in fifty ended in another state."}, "notes": ["A learned potential took the relaxation's first steps, and DFT finished it. No distortion of lower symmetry was looked for, except any that an order of spins or orbitals brings, so the crystal may be unstable against one.", "The values with spin–orbit coupling rest on a further run, with no atom moved and the spins started along c. All the others leave it out.", "The hull is built from a list of measured and predicted phases of these elements, in the same method. Most of those were relaxed by a learned potential and then loosely by DFT, which in a few left the potential's cell as it was.", "In our tests the cohesive energies of 22 transition metals missed by 0.4 eV per atom on average, and a compound carries its elements' errors in proportion.", "The states at the Fermi level are averaged over about 0.1 eV.", "A label such as Ni1 counts that element's sites, in the structure's order.", "The formation energy is relative to ferromagnetic fcc Ni, fcc Rh and fcc Ir.", "Our list of phases has no other structure of this formula, so none was compared.", "r²SCAN can give a metal moments that are too large, or that the real one lacks, and can choose the wrong order."], "structure": {"cell": {"a": 3.72, "b": 11.178, "c": 7.309}, "sites": [["Ni", "2a", 0, 0, 0], ["Ni", "4i", 0, 0.3353, 0], ["Ni", "4j", 0, 0.3331, 0.5], ["Rh", "4l", 0, 0.5, 0.2462], ["Rh", "8n", 0, 0.1683, 0.2472], ["Ir", "2d", 0, 0, 0.5]], "relaxed_in": "r²SCAN", "before_relaxation": {"source": "a calculated one from the Alexandria database", "space_group": "Cmmm", "cell": {"a": 3.764, "b": 11.293, "c": 7.359}, "sites": [["Ni", "2a", 0, 0, 0], ["Ni", "4i", 0, 0.3348, 0], ["Ni", "4j", 0, 0.3335, 0.5], ["Rh", "4l", 0, 0.5, 0.2464], ["Rh", "8n", 0, 0.1678, 0.2465], ["Ir", "2d", 0, 0, 0.5]]}}, "values": {"formation_energy_eV_per_atom": 0.035, "energy_above_hull_meV_per_atom": 43, "cohesive_energy_eV_per_atom": 5.22, "band_gap_eV": 0.0, "states_at_fermi_level_per_eV_per_atom": 1.11, "unenhanced_sommerfeld_coefficient_mJ_per_K2_per_mol_of_atoms": 2.62, "density_g_per_cm3": 12.05, "volume_Å3_per_atom": 12.66, "magnetic_order": "ferromagnetic", "kind_of_order_is_decided_in_this_method": true, "net_moment_μB_per_formula_unit": 8.07, "formation_energy_with_spin_orbit_eV_per_atom": 0.031, "band_gap_with_spin_orbit_eV": 0.0, "states_at_fermi_level_with_spin_orbit_per_eV_per_atom": 1.12, "dimensions_of_bonding": 3, "is_polar": false, "nearest_neighbours_Å": {"Ni–Rh": 2.57, "Rh–Ir": 2.63}, "neighbours": {"Ni1": "8 Rh (4 at 2.59 and 4 at 2.61 Å) and 4 Ni at 2.62 Å [cuboctahedron]", "Ni2": "8 Rh (2 at 2.57, 4 at 2.59 and 2 at 2.60 Å) and 4 Ni (2 at 2.62 and 2 at 2.66 Å) [cuboctahedron]", "Ni3": "8 Rh (2 at 2.61, 4 at 2.62 and 2 at 2.63 Å), 2 Ni at 2.63 Å and 2 Ir at 2.63 Å [cuboctahedron]", "Rh1": "6 Ni (2 at 2.57, 2 at 2.59 and 2 at 2.63 Å), 2 Ir at 2.63 Å and 4 Rh at 2.65 Å [cuboctahedron]", "Rh2": "7 Ni at 2.59 to 2.62 Å, 4 Rh (2 at 2.61 and 2 at 2.65 Å) and 1 Ir at 2.64 Å [cuboctahedron]", "Ir": "8 Rh (4 at 2.63 and 4 at 2.64 Å) and 4 Ni at 2.63 Å [cuboctahedron]"}, "shortest_distances_of_other_pairs_Å": {"Ir–Ir": 3.72}, "lowest_mixture_of_other_formulas": [{"formula": "Ni4Rh", "space_group": "I4/m", "share_of_atoms": 0.521, "formation_energy_eV_per_atom": -0.002, "structure_is_from": "Alexandria"}, {"formula": "Rh4Ir", "space_group": "I4/m", "share_of_atoms": 0.417, "formation_energy_eV_per_atom": -0.018, "structure_is_from": "Alexandria"}, {"formula": "Rh", "share_of_atoms": 0.062}], "energy_above_that_mixture_meV_per_atom": 43}, "run_times": {"relaxation_and_ground_state": ["The learned potential PET-OMat, first guess at the structure, which DFT may not use (12 atoms): 6 s on 4 vCPUs (AMD EPYC).", "r²SCAN single point, 34 runs (12 atoms): from 13 s (72 k-points, spin-polarised) to 2.4 min (240 k-points, spin-polarised, light settings) on 4 vCPUs (Intel Xeon), summing to 34 min.", "r²SCAN single point, 27 runs (spin-polarised): from 8 s (12 atoms, 300 k-points, light settings) to 1.7 min (24 atoms, 150 k-points, light settings) on 16 vCPUs, summing to 13 min.", "r²SCAN relaxation, 5 runs (spin-polarised): from 19 s (12 atoms, 240 k-points, 6 steps) to 90 s (24 atoms, 400 k-points, 4 steps) on 16 vCPUs, summing to 3.6 min.", "r²SCAN single point with band energies (12 atoms, 800 k-points, bands at 235 k-points, spin-polarised): 37 s on 16 vCPUs (Intel Xeon).", "r²SCAN single point with density of states (12 atoms, 144 k-points, 1,152-point k-mesh for the density of states, spin-polarised): 21 s on 16 vCPUs (Intel Xeon).", "r²SCAN+SOC single point with density of states (12 atoms, 144 k-points, 1,152-point k-mesh for the density of states): 69 s on 16 vCPUs (Intel Xeon).", "Together these used 7.2 vCPU-hours."]}}